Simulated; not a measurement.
{"formula": "YBiS", "space_group": "P4/nmm", "property": "plasma frequency and Fermi velocity", "method": {"name": "r²SCAN+rVV10", "program": "The DFT code and BoltzTraP2 26.3.1", "known_error": "In our tests on 28 metals, its plasma frequencies missed the measured ones by 13% in the median and were mostly too high, most of all in the magnets Fe and FeSn, at 1.7 and 2.6 times the measured."}, "notes": ["BoltzTraP2 interpolated the bands from 5220 irreducible k-points. The sums over the Fermi surface are at 300 K, without spin–orbit coupling. The plasma frequency is Drude's, unscreened. All electrons are taken to have one mean free path λ, which isn't calculated. Correlations that make electrons heavier are left out."], "structure": {"origin_choice": 2, "cell": {"a": 4.685, "c": 7.856}, "sites": [["Y", "2c", 0.25, 0.25, 0.3334], ["Bi", "2a", 0.75, 0.25, 0], ["S", "2b", 0.75, 0.25, 0.5]], "relaxed_in": "r²SCAN+rVV10", "starting_structure": "a calculated one from the Alexandria database"}, "values": {"plasma_frequency_eV": 5.82, "rms_fermi_velocity_1e5_m_per_s": 12.9, "resistivity_times_mean_free_path_1e-16_ohm_m2": 20.0, "lowest_plasma_frequency_eV": 1.48, "highest_plasma_frequency_eV": 7.05, "resistivity_times_mean_free_path_along_best_axis_1e-16_ohm_m2": 13.9, "resistivity_times_mean_free_path_along_worst_axis_1e-16_ohm_m2": 167}, "ground_state": {"method": "r²SCAN+rVV10", "program": "dft", "energy_above_hull_meV_per_atom": 122, "magnetic_order": "none"}, "notes_on_the_results": {"notes": ["The plasma frequency is 7.05 eV in the ab plane and 1.48 along c, with a root mean square of 5.82. On their own k-mesh, these sums have 0.22 states per eV and atom at the Fermi level.", "The resistivity times λ is 13.9 × 10⁻¹⁶ Ω m² in the ab plane and 167 along c, with a harmonic mean of 20.0."]}, "run_times": {"this_property": ["r²SCAN+rVV10 single point with band energies (6 atoms, 294 k-points, bands at 50 k-points): 9 s on 4 vCPUs (AMD EPYC).", "r²SCAN+rVV10 single point with band energies, 11 runs (6 atoms, 294 k-points): from 6 s (bands at 292 k-points) to 27 s (bands at 2,610 k-points) on 16 vCPUs, summing to 2.7 min.", "BoltzTraP2, band interpolation and Boltzmann transport, 5 runs (6 atoms, 3 bands): from 6 s (50 irreducible k-points) to 25 s (1,920 irreducible k-points) on 4 vCPUs (Intel Xeon), summing to 58 s.", "BoltzTraP2, band interpolation and Boltzmann transport (6 atoms, 3 bands, 5,220 irreducible k-points): 2.0 min on 32 vCPUs (Intel Xeon).", "Together these used 1.9 vCPU-hours."]}}